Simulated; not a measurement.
{"formula": "MoNi6Pd", "space_group": "P4/mmm", "property": "magnetocrystalline anisotropy and orbital moments", "method": {"name": "r²SCAN with spin–orbit coupling, in the projected form, by second variation, summed by tetrahedra", "program": "dft", "known_error": "On 20 ferromagnetic metals in our tests, given their measured structures and orders, it had the measured easy direction for 16 and the anisotropy constant within a factor of two for 10, but another order can reverse its sign. r²SCAN has no unique form for spins that can tilt. On 60 random magnets with small cells, in the DFT code but with smearing, older PAW data and coarser k-meshes, the spin–orbit part in its multicollinear form, which we trust less, differed from the projected form's by a median of 21%, and had the other sign for 6. In the projected form, second variation came within 10% of self-consistent runs for 56 of the 58 of those that had both."}, "notes": ["The anisotropy is for 0 K, and includes the dipolar energy. We haven't tested the orbital moments against measurements.", "The remaining notes are on the crystal's structure and ground state.", "r²SCAN can give a metal moments that are too large, or that the real one lacks, and can choose the wrong order."], "values": {"anisotropy_constant_MJ_per_m3": 0.25, "anisotropy_energy_meV_per_magnetic_atom": 0.14, "easy_axis": "a", "hard_axis": "c", "direction_is_clear_of_the_k_point_error": true, "orbital_moments_μB": {"spins along a": {"Ni2": 0.051, "Ni3": 0.002}, "spins along b": {"Ni2": 0.043, "Ni3": 0.002}}}, "structure": {"cell": {"a": 3.596, "c": 7.188}, "sites": [["Mo", "1a", 0, 0, 0], ["Ni", "1c", 0.5, 0.5, 0], ["Ni", "1d", 0.5, 0.5, 0.5], ["Ni", "4i", 0, 0.5, 0.241], ["Pd", "1b", 0, 0, 0.5]], "relaxed_in": "r²SCAN", "starting_structure": "a calculated one from the Alexandria database"}, "ground_state": {"method": "r²SCAN", "program": "dft", "energy_above_hull_meV_per_atom": 52, "magnetic_order": "antiferromagnetic"}, "notes_on_the_results": {"notes": ["In the calculated order, spins are opposed in half of the Ni2–Ni2 pairs at 3.60 Å and in all at 5.09 Å. An element's sites are numbered as they come in the structure. The real crystal's pattern can be another.", "Spin–orbit coupling is added to the collinear state by second variation. In r²SCAN the spin moments within atomic spheres are Ni2 ±0.69 μB.", "The easiest direction is a. Spins along b cost 0.145 meV per magnetic atom more, and along c, the hardest, 0.193. The barrier between the first two is K = 0.249 MJ/m³, to within about 0.011 from the k-points and how they are summed. The order has less symmetry than the crystal, and this is for the domain whose spins are reversed by the shortest step along b and kept by that along a.", "In meV per magnetic atom, the energy along b less that along a is made of +0.138 from spin–orbit coupling in second variation with smearing, +0.004 from removing the smearing and +0.003 from the dipolar fields between the atoms (without a sample's shape). Half the change in each element's spin–orbit energy is Mo −0.003, Ni +0.127, Pd +0.016. That splits what two elements cause together equally between them, and would add up to the first part if second order were exact.", "Orbital moments are means over a site's atoms, projected on orthogonalised (Löwdin) atomic orbitals, in second variation, and positive where parallel to the atom's spin.", "The dipolar part is summed over the spin density of the run without spin–orbit coupling. It leaves out each atom's field on itself, taking an atom to be all the points that lie nearest to it.", "In its projected form, r²SCAN sees the spin density only along the direction that is being tested, so a tilt of the spins away from that direction has no exchange field.", "The finest k-mesh has 2,048 points. The directions' energies are summed on it by tetrahedra, which have no smearing but converge more slowly with the k-mesh. The density, the spin and orbital moments and the elements' shares have a Gaussian smearing of 0.1 eV. The PAW data and the cutoff, of 528 eV, are the defaults of the DFT code."]}, "run_times": {"this_property": ["r²SCAN single point (16 atoms, 256 k-points, spin-polarised): 61 s on 8 vCPUs (Intel Xeon).", "NumPy and SciPy, dipolar sum over the spin density: 10 s on 8 vCPUs (Intel Xeon).", "r²SCAN single point with force-theorem magnetic anisotropy, continued from the converged state, 2 runs (16 atoms, 256 k-points, spin-polarised): 3.4 min and 14 min (2,048-point k-mesh for the non-self-consistent bands) on 8 vCPUs (Intel Xeon).", "Together these used 2.5 vCPU-hours."]}}